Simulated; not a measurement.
{"material": "Al₀.₄₃₇₅Ga₀.₅₆₂₅As₀.₆₂₅P₀.₃₇₅/Ge on Ge(110)", "family": "junctions between semiconductors of different families", "design": {"substrate": "Ge", "face": "110", "first": "Al0.4375Ga0.5625As0.625P0.375", "second": "Ge"}, "junction": "Al₀.₄₃₇₅Ga₀.₅₆₂₅As₀.₆₂₅P₀.₃₇₅/Ge on Ge(110)", "substrate": "Ge", "face": "110", "method": "VASP. Each layer is strained to the substrate's lattice and relaxed in r²SCAN+rVV10. Its band edges are HSE06's, plus the shift that spin–orbit coupling gives the valence edge in r²SCAN. A superlattice of the two, relaxed in r²SCAN, lines them up. An alloy's conduction edge is the centre of its lowest unfolded valley. Its valence edge comes from the centre of its cell's three top levels, split again by the standard three-band formula, with its parents' calculated splitting under this strain and the cell's own strength of spin–orbit coupling.", "check_against_measurements": {"summary": "Against 14 measured junctions between families, the barrier for holes missed by 0.38 eV on average and by up to 0.75. Ten have germanium or its tin alloy as one side, six of them from one laboratory, and all ten steps came out too large in size. Only two join a III–V to a II–VI, and both came out about 0.2 eV too small. The other two, with silicon and copper chloride, came out 0.6 eV too small, and silicon-rich layers were left out of these rules after that was seen. Ten were measured on (001), where the offset depends on the interface's make-up, and all were calculated on (110). Barriers for electrons missed by 0.34 on average, their changes were no better than predicting none, and the gaps weren't scored.", "properties": {"barrier for holes": {"bar": "missed, with values 0.38 eV off on average against a bar of 0.34, though its error in a change is 0.17 where predicting no change has 0.49", "least_change_taken_as_resolved": "0.65 eV"}}, "failed": {"barrier for electrons": "an error in a change of 0.34 eV, against a bar of 0.17 and 0.33 for predicting no change"}}, "limits": "The atoms are at rest and the interfaces abrupt. Each layer is taken as coherent and uniform, whether or not it could be grown so. This method's gaps are mostly too small, by up to about 0.3 eV in cubic III–V compounds, 0.5 in cubic II–VI ones and 0.9 in ZnO, so it can close a narrow gap that is really open. Real interfaces between families mix and dope each other, which is left out. Against the centre of the top levels in cells of 256 atoms, in r²SCAN without spin–orbit coupling, an alloy's valence edge was mostly within 0.04 eV, but up to 0.12 too low in alloys of very unlike anions, whose highest, partly localised level lay up to 0.18 above it. The small cell also mixes the valleys, so the conduction edge can lie 0.3 eV above the cell's lowest level, and is then uncertain by about 0.1.", "definition": "A barrier is the step in energy that a carrier meets in passing from the first layer into the second, as the mean of the superlattice's two interfaces. For electrons it is the second layer's conduction edge less the first's, and for holes the first layer's valence edge less the second's.", "barriers_eV": {"HSE06": {"electrons": -0.265, "holes": -0.937}, "HSE06 with spin–orbit coupling": {"electrons": -0.265, "holes": -0.986}}, "alignment_as_calculated": "of type I, with both carriers in the second layer, though its smaller barrier is near enough to zero for the method's error to change the type", "first_layer": {"material": "Al0.4375Ga0.5625As0.625P0.375", "cell": "one special quasirandom structure of 32 atoms", "unstrained_a_by_Vegards_law_A": 5.579, "mean_strain_in_plane_percent": 1.27, "strain_along_growth_axis_percent": -0.69, "mean_tensile_stress_in_plane_GPa": 2.2, "mean_bond_lengths_A": {"Al–As": 2.455, "Al–P": 2.391, "Ga–As": 2.455, "Ga–P": 2.393}, "band_gap_eV": {"HSE06": 2.014, "HSE06 with spin–orbit coupling": 1.968}, "HSE06_valleys_above_conduction_edge_eV": {"X": [0.0, 0.0, 0.0], "Δ": [0.05, 0.05, 0.08], "L": [0.14, 0.17, 0.33, 0.34], "Γ": [0.17]}, "splitting_of_top_two_valence_bands_from_its_parents_under_this_strain_eV": 0.109, "small_cells_own_highest_level_above_the_valence_edge_eV": 0.007, "structure_before_relaxing": {"cell_A": [[7.99, 0.0, 0.0], [0.0, 11.3, 0.0], [0.0, 0.0, 7.83]], "symbols": ["Al", "As", "Ga", "P", "Al", "P", "Ga", "As", "Al", "As", "Ga", "As", "Ga", "As", "Ga", "As", "Al", "P", "Al", "P", "Ga", "P", "Al", "As", "Ga", "As", "Al", "As", "Ga", "P", "Ga", "As"], "positions_A": [[0.0, 0.0, 0.979], [0.0, 1.412, 2.936], [1.998, 2.825, 2.936], [1.998, 4.238, 0.979], [0.0, 0.0, 4.894], [0.0, 1.412, 6.851], [1.998, 2.825, 6.851], [1.998, 4.238, 4.894], [0.0, 5.65, 0.979], [0.0, 7.062, 2.936], [1.998, 8.475, 2.936], [1.998, 9.888, 0.979], [0.0, 5.65, 4.894], [0.0, 7.062, 6.851], [1.998, 8.475, 6.851], [1.998, 9.888, 4.894], [3.995, 0.0, 0.979], [3.995, 1.412, 2.936], [5.993, 2.825, 2.936], [5.993, 4.238, 0.979], [3.995, 0.0, 4.894], [3.995, 1.412, 6.851], [5.993, 2.825, 6.851], [5.993, 4.238, 4.894], [3.995, 5.65, 0.979], [3.995, 7.062, 2.936], [5.993, 8.475, 2.936], [5.993, 9.888, 0.979], [3.995, 5.65, 4.894], [3.995, 7.062, 6.851], [5.993, 8.475, 6.851], [5.993, 9.888, 4.894]]}, "structure_after_relaxing": {"cell_A": [[7.99, 0.0, 0.0], [0.0, 11.3, 0.0], [0.0, 0.0, 7.835]], "symbols": ["Al", "As", "Ga", "P", "Al", "P", "Ga", "As", "Al", "As", "Ga", "As", "Ga", "As", "Ga", "As", "Al", "P", "Al", "P", "Ga", "P", "Al", "As", "Ga", "As", "Al", "As", "Ga", "P", "Ga", "As"], "positions_A": [[0.004, 0.021, 0.929], [-0.0, 1.444, 2.927], [2.052, 2.83, 2.894], [2.014, 4.219, 0.963], [0.003, 0.046, 4.952], [0.001, 1.449, 6.872], [2.004, 2.79, 6.897], [2.012, 4.225, 4.91], [0.001, 5.541, 0.976], [-0.002, 7.043, 2.916], [2.0, 8.473, 2.934], [2.012, 9.915, 0.964], [-0.001, 5.624, 4.899], [0.002, 7.045, 6.876], [2.052, 8.428, 6.862], [2.009, 9.915, 4.913], [3.991, 0.064, 0.975], [3.997, 1.44, 2.924], [5.941, 2.832, 2.894], [5.975, 4.221, 0.964], [3.992, 0.08, 4.9], [3.993, 1.442, 6.868], [5.986, 2.787, 6.899], [5.976, 4.22, 4.911], [3.991, 5.596, 0.93], [3.996, 7.045, 2.924], [5.992, 8.477, 2.932], [5.978, 9.922, 0.968], [3.995, 5.668, 4.948], [3.996, 7.043, 6.872], [5.941, 8.433, 6.862], [5.982, 9.92, 4.91]]}}, "second_layer": {"material": "Ge", "cell": "four atoms", "unstrained_a_by_Vegards_law_A": 5.65, "mean_strain_in_plane_percent": 0.0, "strain_along_growth_axis_percent": -0.0, "mean_tensile_stress_in_plane_GPa": -0.1, "mean_bond_lengths_A": {"Ge–Ge": 2.447}, "band_gap_eV": {"HSE06": 0.812, "HSE06 with spin–orbit coupling": 0.716}, "HSE06_valleys_above_conduction_edge_eV": {"L": [-0.0, -0.0, 0.0, 0.0], "Γ": [0.09], "Δ": [0.24, 0.24, 0.24], "X": [0.44, 0.44, 0.44]}, "r2SCAN_splitting_of_top_two_valence_bands_eV": 0.0, "structure_before_relaxing": {"cell_A": [[3.995, 0.0, 0.0], [0.0, 5.65, 0.0], [0.0, 0.0, 3.995]], "symbols": ["Ge", "Ge", "Ge", "Ge"], "positions_A": [[0.0, 0.0, 0.999], [0.0, 1.412, 2.996], [1.998, 2.825, 2.996], [1.998, 4.238, 0.999]]}, "structure_after_relaxing": {"cell_A": [[3.995, 0.0, 0.0], [0.0, 5.65, 0.0], [0.0, 0.0, 3.995]], "symbols": ["Ge", "Ge", "Ge", "Ge"], "positions_A": [[0.0, 0.0, 0.999], [0.0, 1.412, 2.996], [1.998, 2.825, 2.996], [1.998, 4.238, 0.999]]}}, "superlattice_before_relaxing": {"cell_A": [[7.99, 0.0, 0.0], [0.0, 11.3, 0.0], [0.0, 0.0, 31.651]], "symbols": ["Al", "As", "Ga", "P", "Al", "P", "Ga", "As", "Al", "As", "Ga", "As", "Ga", "As", "Ga", "As", "Al", "P", "Al", "P", "Ga", "P", "Al", "As", "Ga", "As", "Al", "As", "Ga", "P", "Ga", "As", "Al", "As", "Ga", "P", "Al", "P", "Ga", "As", "Al", "As", "Ga", "As", "Ga", "As", "Ga", "As", "Al", "P", "Al", "P", "Ga", "P", "Al", "As", "Ga", "As", "Al", "As", "Ga", "P", "Ga", "As", "Ge", "Ge", "Ge", "Ge", "Ge", "Ge", "Ge", "Ge", "Ge", "Ge", "Ge", "Ge", "Ge", "Ge", "Ge", "Ge", "Ge", "Ge", "Ge", "Ge", "Ge", "Ge", "Ge", "Ge", "Ge", "Ge", "Ge", "Ge", "Ge", "Ge", "Ge", "Ge", "Ge", "Ge", "Ge", "Ge", "Ge", "Ge", "Ge", "Ge", "Ge", "Ge", "Ge", "Ge", "Ge", "Ge", "Ge", "Ge", "Ge", "Ge", "Ge", "Ge", "Ge", "Ge", "Ge", "Ge", "Ge", "Ge", "Ge", "Ge", "Ge", "Ge", "Ge", "Ge"], "positions_A": [[0.004, 0.021, 0.929], [7.99, 1.444, 2.927], [2.052, 2.83, 2.894], [2.014, 4.219, 0.963], [0.003, 0.046, 4.952], [0.001, 1.449, 6.872], [2.004, 2.79, 6.897], [2.012, 4.225, 4.91], [0.001, 5.541, 0.976], [7.989, 7.043, 2.916], [2.0, 8.473, 2.934], [2.012, 9.915, 0.964], [7.989, 5.624, 4.899], [0.002, 7.045, 6.876], [2.052, 8.428, 6.862], [2.009, 9.915, 4.913], [3.991, 0.064, 0.975], [3.997, 1.44, 2.924], [5.941, 2.832, 2.894], [5.975, 4.221, 0.964], [3.992, 0.08, 4.9], [3.993, 1.442, 6.868], [5.986, 2.787, 6.899], [5.976, 4.22, 4.911], [3.991, 5.596, 0.93], [3.996, 7.045, 2.924], [5.992, 8.477, 2.932], [5.978, 9.922, 0.968], [3.995, 5.668, 4.948], [3.996, 7.043, 6.872], [5.941, 8.433, 6.862], [5.982, 9.92, 4.91], [0.004, 0.021, 8.764], [7.99, 1.444, 10.762], [2.052, 2.83, 10.73], [2.014, 4.219, 8.799], [0.003, 0.046, 12.787], [0.001, 1.449, 14.707], [2.004, 2.79, 14.733], [2.012, 4.225, 12.746], [0.001, 5.541, 8.812], [7.989, 7.043, 10.751], [2.0, 8.473, 10.769], [2.012, 9.915, 8.799], [7.989, 5.624, 12.734], [0.002, 7.045, 14.711], [2.052, 8.428, 14.697], [2.009, 9.915, 12.749], [3.991, 0.064, 8.811], [3.997, 1.44, 10.76], [5.941, 2.832, 10.73], [5.975, 4.221, 8.799], [3.992, 0.08, 12.736], [3.993, 1.442, 14.704], [5.986, 2.787, 14.735], [5.976, 4.22, 12.746], [3.991, 5.596, 8.766], [3.996, 7.045, 10.759], [5.992, 8.477, 10.767], [5.978, 9.922, 8.803], [3.995, 5.668, 12.783], [3.996, 7.043, 14.708], [5.941, 8.433, 14.698], [5.982, 9.92, 12.745], [7.99, 0.0, 16.67], [7.99, 1.412, 18.667], [1.998, 2.825, 18.667], [1.998, 4.238, 16.67], [7.99, 0.0, 20.665], [7.99, 1.412, 22.662], [1.998, 2.825, 22.662], [1.998, 4.238, 20.665], [7.99, 0.0, 24.66], [7.99, 1.412, 26.657], [1.998, 2.825, 26.657], [1.998, 4.238, 24.66], [7.99, 0.0, 28.655], [7.99, 1.412, 30.653], [1.998, 2.825, 30.653], [1.998, 4.238, 28.655], [7.99, 5.65, 16.67], [7.99, 7.062, 18.667], [1.998, 8.475, 18.667], [1.998, 9.888, 16.67], [7.99, 5.65, 20.665], [7.99, 7.062, 22.662], [1.998, 8.475, 22.662], [1.998, 9.888, 20.665], [7.99, 5.65, 24.66], [7.99, 7.062, 26.657], [1.998, 8.475, 26.657], [1.998, 9.888, 24.66], [7.99, 5.65, 28.655], [7.99, 7.062, 30.653], [1.998, 8.475, 30.653], [1.998, 9.888, 28.655], [3.995, 0.0, 16.67], [3.995, 1.412, 18.667], [5.993, 2.825, 18.667], [5.993, 4.238, 16.67], [3.995, 0.0, 20.665], [3.995, 1.412, 22.662], [5.993, 2.825, 22.662], [5.993, 4.238, 20.665], [3.995, 0.0, 24.66], [3.995, 1.412, 26.657], [5.993, 2.825, 26.657], [5.993, 4.238, 24.66], [3.995, 0.0, 28.655], [3.995, 1.412, 30.653], [5.993, 2.825, 30.653], [5.993, 4.238, 28.655], [3.995, 5.65, 16.67], [3.995, 7.062, 18.667], [5.993, 8.475, 18.667], [5.993, 9.888, 16.67], [3.995, 5.65, 20.665], [3.995, 7.062, 22.662], [5.993, 8.475, 22.662], [5.993, 9.888, 20.665], [3.995, 5.65, 24.66], [3.995, 7.062, 26.657], [5.993, 8.475, 26.657], [5.993, 9.888, 24.66], [3.995, 5.65, 28.655], [3.995, 7.062, 30.653], [5.993, 8.475, 30.653], [5.993, 9.888, 28.655]]}, "superlattice_after_relaxing": {"cell_A": [[7.99, 0.0, 0.0], [0.0, 11.3, 0.0], [0.0, 0.0, 31.651]], "symbols": ["Al", "As", "Ga", "P", "Al", "P", "Ga", "As", "Al", "As", "Ga", "As", "Ga", "As", "Ga", "As", "Al", "P", "Al", "P", "Ga", "P", "Al", "As", "Ga", "As", "Al", "As", "Ga", "P", "Ga", "As", "Al", "As", "Ga", "P", "Al", "P", "Ga", "As", "Al", "As", "Ga", "As", "Ga", "As", "Ga", "As", "Al", "P", "Al", "P", "Ga", "P", "Al", "As", "Ga", "As", "Al", "As", "Ga", "P", "Ga", "As", "Ge", "Ge", "Ge", "Ge", "Ge", "Ge", "Ge", "Ge", "Ge", "Ge", "Ge", "Ge", "Ge", "Ge", "Ge", "Ge", "Ge", "Ge", "Ge", "Ge", "Ge", "Ge", "Ge", "Ge", "Ge", "Ge", "Ge", "Ge", "Ge", "Ge", "Ge", "Ge", "Ge", "Ge", "Ge", "Ge", "Ge", "Ge", "Ge", "Ge", "Ge", "Ge", "Ge", "Ge", "Ge", "Ge", "Ge", "Ge", "Ge", "Ge", "Ge", "Ge", "Ge", "Ge", "Ge", "Ge", "Ge", "Ge", "Ge", "Ge", "Ge", "Ge", "Ge", "Ge"], "positions_A": [[0.001, -0.042, 0.983], [7.988, 1.367, 2.974], [2.05, 2.741, 2.894], [2.013, 4.17, 0.981], [0.002, -0.035, 4.982], [-0.0, 1.372, 6.893], [2.004, 2.711, 6.894], [2.014, 4.146, 4.908], [0.002, 5.5, 0.969], [7.988, 6.957, 2.941], [2.001, 8.372, 2.944], [2.005, 9.846, 0.991], [7.989, 5.541, 4.918], [0.001, 6.97, 6.888], [2.051, 8.353, 6.864], [2.009, 9.838, 4.912], [3.995, -0.009, 1.029], [3.997, 1.358, 2.968], [5.942, 2.743, 2.891], [5.978, 4.17, 0.979], [3.992, 0.003, 4.931], [3.994, 1.368, 6.888], [5.987, 2.71, 6.896], [5.975, 4.14, 4.905], [3.993, 5.545, 0.938], [3.998, 6.956, 2.958], [5.991, 8.376, 2.947], [5.986, 9.846, 0.994], [3.996, 5.589, 4.973], [3.995, 6.969, 6.891], [5.941, 8.357, 6.865], [5.982, 9.844, 4.91], [0.002, -0.054, 8.781], [7.99, 1.374, 10.773], [2.052, 2.759, 10.715], [2.012, 4.147, 8.788], [0.005, -0.051, 12.78], [0.007, 1.362, 14.693], [2.0, 2.724, 14.732], [2.014, 4.137, 12.73], [0.0, 5.467, 8.82], [7.988, 6.963, 10.766], [1.999, 8.392, 10.763], [2.011, 9.841, 8.799], [7.991, 5.532, 12.747], [-0.0, 7.032, 14.679], [2.056, 8.415, 14.727], [2.01, 9.835, 12.73], [3.992, -0.013, 8.82], [3.996, 1.371, 10.758], [5.941, 2.758, 10.71], [5.976, 4.148, 8.787], [3.99, -0.008, 12.72], [3.988, 1.365, 14.675], [5.991, 2.697, 14.702], [5.974, 4.137, 12.723], [3.991, 5.52, 8.78], [3.997, 6.967, 10.774], [5.992, 8.396, 10.764], [5.978, 9.846, 8.804], [3.993, 5.584, 12.798], [3.996, 7.017, 14.695], [5.935, 8.42, 14.725], [5.98, 9.844, 12.726], [7.991, 0.035, 16.656], [7.988, 1.507, 18.633], [2.0, 2.922, 18.671], [2.002, 4.26, 16.632], [7.989, 0.086, 20.637], [7.99, 1.498, 22.641], [1.998, 2.911, 22.668], [1.996, 4.323, 20.671], [7.99, 0.086, 24.641], [7.99, 1.489, 26.644], [1.997, 2.903, 26.674], [1.998, 4.318, 24.671], [7.991, 0.104, 28.656], [7.993, 1.46, 30.692], [2.001, 2.879, 30.639], [1.994, 4.338, 28.665], [7.984, 5.659, 16.705], [7.991, 7.153, 18.65], [1.997, 8.575, 18.67], [2.006, 9.922, 16.634], [7.99, 5.738, 20.651], [7.99, 7.145, 22.652], [1.998, 8.559, 22.665], [1.997, 9.971, 20.67], [7.99, 5.734, 24.65], [7.99, 7.155, 26.637], [1.998, 8.568, 26.66], [1.998, 9.975, 24.66], [7.991, 5.754, 28.631], [7.993, 7.049, 30.695], [1.995, 8.476, 30.605], [1.998, 9.981, 28.666], [3.994, 0.053, 16.655], [3.997, 1.51, 18.639], [5.99, 2.93, 18.67], [5.986, 4.248, 16.618], [3.995, 0.083, 20.639], [3.995, 1.497, 22.643], [5.992, 2.911, 22.669], [5.993, 4.322, 20.673], [3.995, 0.087, 24.647], [3.996, 1.49, 26.654], [5.994, 2.904, 26.674], [5.993, 4.318, 24.672], [3.996, 0.101, 28.668], [3.995, 1.46, 30.705], [5.992, 2.877, 30.637], [5.997, 4.337, 28.664], [4.0, 5.69, 16.659], [3.994, 7.157, 18.634], [5.992, 8.574, 18.668], [5.983, 9.923, 16.633], [3.995, 5.735, 20.637], [3.995, 7.144, 22.642], [5.992, 8.558, 22.665], [5.993, 9.97, 20.669], [3.995, 5.734, 24.645], [3.995, 7.154, 26.636], [5.993, 8.568, 26.66], [5.992, 9.975, 24.66], [3.996, 5.742, 28.625], [3.995, 7.064, 30.672], [5.997, 8.474, 30.605], [5.993, 9.98, 28.667]]}, "run_times": ["r²SCAN+rVV10 relaxation of a strained layer in VASP, 2 runs (4 to 32 atoms): 65 to 1,243 s each on 16 vCPUs (Intel Xeon).", "r²SCAN and HSE06 levels of a strained layer in VASP, 2 runs (4 to 32 atoms): 246 to 1,289 s each on 16 vCPUs (AMD EPYC, Intel Xeon).", "r²SCAN levels of a strained layer, without and with spin–orbit coupling, in VASP, 2 runs (4 to 32 atoms): 62 to 230 s each on 16 vCPUs (AMD EPYC, Intel Xeon).", "r²SCAN relaxation of the superlattice in VASP (128 atoms): 1,071 s on 60 vCPUs (AMD EPYC)."]}